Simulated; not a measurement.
{"formula": "AgHg2BS4", "space_group": "Pmn2_1", "property": "orbital make-up of the electronic states", "method": {"name": "r²SCAN, with Löwdin's projections of the states", "program": "our DFT code", "known_error": "In our tests on 61 crystals, our DFT code and VASP agreed within 0.05 eV on a centre and 1 point on a share nine times in ten, but another choice of orbitals often changes a share by 10 to 60% of itself, and typically moves a centre by 0.1 eV, or by 0.3 for an early metal's d and 0.7 for a metal's p."}, "notes": ["Our DFT code projects the states on free atoms' orbitals, made orthogonal by Löwdin's method, and our own script averages over energy, so counts and shares are approximate.", "A shell's centre is the mean energy of the middle 80% of its filled states, over all its element's atoms, and its marks are the means around their 10% and 90% points. Its count includes its share of the bonds, so a formally empty shell has one too.", "Energies are from the valence-band top, and states are counted down to −12 eV, or −17 for Hg 5d, B 2p and S 3p. A shell may have gaps between its marks, so its centre is a mean and needn't be a level. Weight in a distant band can pull a mark far out, and the centre too.", "The shares of the highest filled and the lowest empty state are means over any states that are degenerate with them. Those within 0.3 eV can differ, since a flatter band nearby can outweigh that state.", "These states are calculated without spin–orbit coupling, which would split Hg 5d.", "The remaining notes are on the crystal's structure and ground state.", "r²SCAN puts Cu's and Ag's filled d levels too high, so such a compound's gap is typically 0.6 to 1.1 eV too narrow, and can close."], "caution": "Some of these results are doubtful; see the notes after them.", "structure": {"cell": {"a": 7.796, "b": 6.621, "c": 6.456}, "sites": [["Ag", "2a", 0, 0.148, 0], ["Hg", "4b", 0.2432, 0.2992, 0.4694], ["B", "2a", 0, 0.8108, 0.4944], ["S", "2a", 0, 0.0816, 0.6084], ["S", "2a", 0, 0.8099, 0.1947], ["S", "4b", 0.2088, 0.6784, 0.5848]], "relaxed_in": "r²SCAN", "starting_structure": "a calculated one from the Alexandria database"}, "values": {"filled_shells": {"Ag 4d": {"electrons_per_atom": 9.9, "centre_eV": -2.91, "lower_mark_eV": -4.2, "upper_mark_eV": -1.1}, "Hg 5d": {"electrons_per_atom": 9.9, "centre_eV": -6.58, "lower_mark_eV": -7.2, "upper_mark_eV": -4.8}, "B 2p": {"electrons_per_atom": 2.3, "centre_eV": null, "lower_mark_eV": null, "upper_mark_eV": -2.7}, "S 3p": {"electrons_per_atom": 4.7, "centre_eV": -3.06, "lower_mark_eV": -6.9, "upper_mark_eV": -0.5}}, "shares_within_0.3_eV_of_the_valence_band_top_percent": {"S 3p": 75, "Ag 4d": 16, "Hg 5d": 5, "B 2p": 1, "the rest": 4}, "shares_within_0.3_eV_of_the_conduction_band_bottom_percent": {"S 3p": 22, "Hg 5d": 1, "B 2p": 1, "Ag 4d": 1, "the rest": 76}, "shares_of_the_highest_filled_state_percent": {"S 3p": 77, "Ag 4d": 16, "Hg 5d": 5, "the rest": 2}, "shares_of_the_lowest_empty_state_percent": {"S 3p": 14, "Hg 5d": 1, "the rest": 85}}, "ground_state": {"method": "r²SCAN", "program": "our DFT code", "energy_above_hull_meV_per_atom": 29, "magnetic_order": "none"}, "notes_on_the_results": {"notes": ["Part of B 2p lies far down, among the s bands, which pull its lower mark down to −13.2 eV, and can pull its centre too, which comes out at −7.35 eV, so neither is given as a value.", "At the conduction-band bottom the band is so light that few k-points lie near it, so the shares within 0.3 eV of it may be off by 10 points.", "The rest of the states lies in shells that aren't named, such as most elements' outer s, or in no orbital, as between the atoms. At the conduction-band bottom it is so large that the named shells are a poor description. Most metals' empty p shells aren't projected on, so their neighbours' counts and shares take in part of that weight."]}, "run_times": {"this_property": ["Our DFT code, r²SCAN single point with density of states (16 atoms, 100 k-points, 567-point k-mesh for the density of states): 32 s on 16 vCPUs (AMD EPYC)."]}}